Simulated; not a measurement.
{"formula": "Bi3CrSe6", "space_group": "P2_1/m", "property": "electric field gradients and quadrupole couplings", "method": {"name": "r²SCAN+rVV10", "program": "dft", "known_error": "In our tests on 74 crystals, none a known magnet or with a U, 83 quadrupole couplings lay typically 10% from the measured ones, but small ones can be far off, and in four salts with nearly degenerate d orbitals Fe's Mössbauer splittings were mostly 1.6 to 3 times too large."}, "notes": ["The gradients are for atoms at rest. Vzz is the tensor's principal value of largest size. A coupling is the size of eQVzz/h, for the isotope's tabulated quadrupole moment Q (Stone, IAEA, INDC(NDS)-0833, 2021, and for Bi arXiv:2503.19488). A site's number counts its element's sites in the structure's order. The gradients are calculated with harder PAW data than usual, which can change the gradients at elements other than Bi by about a tenth.", "Spin–orbit coupling is left out, which can move the gradients at and beside Bi. In our tests it moved some heavy elements' by next to nothing, and Bi's in Bi₂Se₃ by over half.", "The gradients are those of the magnetic state, whose order, uneven filling of the orbitals or slight distortion can give a site a gradient or an asymmetry that the structure's symmetry forbids. Where it makes a site's atoms differ, the largest is given. An NQR line leaves out the hyperfine field of that order, which would split it.", "The remaining notes are on the crystal's structure and ground state.", "The ground state's band edges weren't searched for again with spin–orbit coupling, so its gap with that may be too wide. The ground state's two gaps alone don't show whether spin–orbit coupling has inverted the bands.", "Without spin–orbit coupling, the gap in r²SCAN+rVV10 of a compound of Pb, Bi or Po can be far wider than the real one, as it is in PbTe and Bi₂Te₃.", "With spin–orbit coupling a gap in r²SCAN+rVV10 is usually too narrow, unless the bands are inverted, so it needn't be nearer the real one than the gap without.", "r²SCAN+rVV10 can choose the wrong magnetic order, or give one to a crystal that really has none."], "caution": "Some of these results are doubtful; see the notes after them.", "structure": {"cell": {"a": 10.077, "b": 3.984, "c": 14.087, "beta": 104.81}, "sites": [["Bi", "2e", 0.1132, 0.25, 0.1313], ["Bi", "2e", 0.3436, 0.25, 0.8986], ["Bi", "2e", 0.6464, 0.25, 0.4494], ["Cr", "2e", 0.0427, 0.25, 0.6171], ["Se", "2e", 0.114, 0.25, 0.4603], ["Se", "2e", 0.453, 0.25, 0.1024], ["Se", "2e", 0.5293, 0.25, 0.6384], ["Se", "2e", 0.7985, 0.25, 0.3046], ["Se", "2e", 0.8422, 0.25, 0.0332], ["Se", "2e", 0.8951, 0.25, 0.7379]], "relaxed_in": "r²SCAN+rVV10", "starting_structure": "a calculated one from the Alexandria database"}, "values": {"sites": {"Bi1": {"Vzz_1e21_V_per_m2": -11.0, "asymmetry": 0.84, "Vzz_axis": "at 60° to its shortest bond (to Se)", "isotope": "209Bi", "quadrupole_coupling_size_MHz": 112, "highest_NQR_line_MHz": 17.6}, "Bi2": {"Vzz_1e21_V_per_m2": -15.1, "asymmetry": 0.33, "Vzz_axis": "at 24° to its shortest bond (to Se)", "isotope": "209Bi", "quadrupole_coupling_size_MHz": 154, "highest_NQR_line_MHz": 25.4}, "Bi3": {"Vzz_1e21_V_per_m2": 12.8, "asymmetry": 0.5, "Vzz_axis": "towards a neighbouring Se", "isotope": "209Bi", "quadrupole_coupling_size_MHz": 130, "highest_NQR_line_MHz": 21.3}, "Cr": {"Vzz_1e21_V_per_m2": -1.72, "asymmetry": 0.39, "isotope": "53Cr", "quadrupole_coupling_size_MHz": 6.25, "highest_NQR_line_MHz": 3.2}, "Se1": {"Vzz_1e21_V_per_m2": -5.81, "asymmetry": 0.14}, "Se2": {"Vzz_1e21_V_per_m2": 8.72, "asymmetry": 0.06}, "Se3": {"Vzz_1e21_V_per_m2": -17.9, "asymmetry": 0.27}, "Se4": {"Vzz_1e21_V_per_m2": 5.11, "asymmetry": 0.81}, "Se5": {"Vzz_1e21_V_per_m2": 17.7, "asymmetry": 0.32}, "Se6": {"Vzz_1e21_V_per_m2": -23.3, "asymmetry": 0.07}}}, "ground_state": {"method": "r²SCAN+rVV10", "program": "dft", "energy_above_hull_meV_per_atom": 51, "magnetic_order": "antiferromagnetic", "kind_of_order_is_decided_in_this_method": false}, "notes_on_the_results": {"notes": ["By Löwdin's projections, Bi1's p orbital along the axis of Vzz holds 0.84 electrons, and the two across it 0.76 each on average; Bi2's p orbital along the axis of Vzz holds 0.80 electrons, and the two across it 0.75 each on average; Bi3's p orbital along the axis of Vzz holds 0.78 electrons, and the two across it 0.79 each on average. These counts move charge from anions to cations, so they compare only between sites with like neighbours, and to about 0.03 electron. In our tests an imbalance of under 0.2 electron followed the gradient poorly.", "Where the asymmetry is near 1, Vzz's sign and axis say little.", "The remaining notes are on the crystal's structure and ground state.", "The magnetic order is undecided, since the lowest states are too close to rank with confidence.", "The gap depends on the order: in r²SCAN+rVV10 and on the same k-points, another state, with a net moment of 3.0 μB per formula unit, has a gap that is 0.09 eV narrower."]}, "run_times": {"this_property": ["r²SCAN+rVV10 single point with electric field gradients (40 atoms, 36 k-points, spin-polarised, 800 eV cutoff): 16 min on 16 vCPUs (AMD EPYC).", "r²SCAN+rVV10 single point (40 atoms, 36 k-points, spin-polarised): 3.7 min on 16 vCPUs (AMD EPYC).", "Together these used 5.3 vCPU-hours."]}}